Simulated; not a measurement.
{"stack_from_the_bottom_up": "TiN(001) | Rh(111)", "subject": "The electrical resistance and the adhesion of a clean, sharp join of two conductors, as at the floor of a via in a chip's wiring.", "series": ["Sharp joins of Rh and TiN (what changes is their faces or their orientation, and with those the strains of the match)", "Sharp joins with TiN(001) (what changes is the other conductor, and with it the match of the lattices)", "Sharp joins with Rh(111) (what changes is the other conductor, and with it the match of the lattices)"], "method": {"structure": "Plane-wave PAW r²SCAN in our DFT code, at 0 K, with a smooth cutoff centred on 510 eV and no spin–orbit coupling. The slab has 190 atoms and 99 Å², with vacuum beyond it and a dipole correction. Its crystals share one plane lattice, at which each bulk was relaxed along the normal. Each lead's outer planes keep that bulk's spacing, and the upper ones move as one block. The rest was relaxed with 10 k-points in the plane and 0.2 eV of Gaussian smearing, without spin.", "search": "The learned potentials PET-MAD-XS and PET-MAD proposed forms, in 360 relaxations and short anneals. Those varied each crystal's translation and twin, and the number of each lead's atoms at its face (by whole formula units), which come from or go to its bulk. 2 of 2 independent searches ended within 0.01 J/m² of PET-MAD's lowest. r²SCAN relaxed 7 forms, and the lowest that kept both leads' crystals whole is given. The faces, their terminations and orientation, and the repeat were chosen, and not searched. The interfaces were kept sharp, so mixing and reaction weren't tried.", "resistance": "Landauer transmission at zero bias between two semi-infinite perfect crystals, from plane-wave PAW DFT in our DFT code, in r²SCAN, PBEsol and LAK (the meta-GGA of Lebeda, Aschebrock and Kümmel), all on one structure. The junction's potential comes from a slab of 380 atoms, with about 15 Å or more of each crystal, k-points that span 38 Å or more, a Gaussian smearing of 0.1 eV and no search for lower electronic states. Each crystal's potential comes from a bulk run of its own. The plane waves fade out smoothly around 510 eV in r²SCAN, 480 eV in PBEsol and 570 eV in LAK. The conductance per area, G, is averaged over the electrons' energies at 300 K, with the atoms at rest, and is summed over 52 inequivalent k-points in r²SCAN, on a fixed mesh of 10×10. With G₁ and G₂ the perfect crystals' ballistic conductances, the specific resistance is 1/G − (1/G₁ + 1/G₂)/2, a formula that takes the arriving electrons' directions to be randomised. 1 fΩ m² is 10⁻¹⁵ Ω m².", "adhesion": "The work of adhesion parts two materials. A bare lead is left with a perfect, pure face, for which any atoms come from or go to its bulk. Each half keeps the stack's plane lattice, and was shaken and relaxed by r²SCAN, with no search for reconstructions. The energies are single points with 20 k-points and 0.15 eV of smearing, extrapolated to none, each with a search for lower electronic states, which tries other magnetic orders in r²SCAN only. PBEsol and RPBE use r²SCAN's structures, scaled evenly to their own mean volume of the two leads."}, "checks_and_errors": {"resistance": "This method missed its lab check. On sharp joins of 27 pairs of elemental metals, the main method differed from the resistances measured in cold, mostly sputtered multilayers by a factor of 1.8 on average, with 16 too high, and several off by over threefold. A magnet counted by a quarter of the sum of its two spins' resistances. Without the 4 pairs that mix most in those samples the mean factor was 1.6. Where two pairs' measurements differ by over 75%, it ordered them rightly 83% of the time. Through a layer of h-BN it was many orders of magnitude under the one measurement, whose transferred sheet may not have been in clean contact. We found no usable measurement for a conducting liner, a residue or a compound's join. As a second code, SIESTA with TBtrans repeated 88 of our smaller junctions in PBEsol, on the same structures and by the same formula. Of those, 53 had a liner or residue, and 81 were drawn at random. It gave no result on 2 more. It hadn't finished 2 more. Our DFT code's whole resistance differed from SIESTA's by a median 1.9%, and by at most 17%.", "adhesion": "Works of adhesion missed our lab check, on 12 similar pairs, nearly all with Cu. Clean cells at 0 K differed from the measurements, most of which were made hot, by 99% of their size on average (10 too high).", "our_tests_of_these_stacks": "In 12 stacks, longer leads with refined k-points moved the resistance by under 4%, but by 9% through graphene. In eight, denser k-points moved the work by under 1%. Relaxing 4 Å more of each lead moved the work by up to 3%, and the resistance by up to 4% in six joins and by 5, 9 and 21% through three crystalline films. In 12 joins drawn at random, a search of twice the effort from another seed found a form over 0.01 J/m² lower once, by 0.02 J/m². Another orientation can change both values far more. ", "limits": "A real join is often rough, mixed or contaminated. A small repeat has no widely spaced misfit dislocations, and fixes the crystals' orientation and strain."}, "layers_in_r²SCAN": {"lower TiN": {"crystal": "rock salt", "surface_cells": 11, "principal_strains_in_the_plane_percent": [1.2, -0.4], "strain_along_the_normal_percent": -0.2}, "upper Rh": {"crystal": "fcc", "surface_cells": 16, "principal_strains_in_the_plane_percent": [0.4, -1.2], "strain_along_the_normal_percent": 0.2, "least_angle_between_its_closest_rows_of_metal_atoms_and_those_of_the_crystal_below_deg": 4}, "atoms_added_to_the_lower_and_the_upper_lead's_perfect_face": [0, 0]}, "resistance": {"by_method": {"r²SCAN": {"specific_resistance_fOhm_m2": 1.68, "conductance_per_fOhm_m2": 0.4258, "perfect_crystal's_ballistic_conductance_per_fOhm_m2": {"lower TiN": 1.13, "upper Rh": 2.23}, "percent_of_channels_reflected": {"lower TiN": 62.2, "upper Rh": 80.9}, "percent_that_must_reflect_for_want_of_a_channel_at_the_same_wavevector_of_this_cell": {"lower TiN": 0.0, "upper Rh": 49.0}, "change_in_the_resistance_on_every_other_k_point_percent": 1.2}, "PBEsol": {"specific_resistance_fOhm_m2": 1.56, "conductance_per_fOhm_m2": 0.4475, "perfect_crystal's_ballistic_conductance_per_fOhm_m2": {"lower TiN": 1.12, "upper Rh": 2.21}, "percent_of_channels_reflected": {"lower TiN": 60.0, "upper Rh": 79.8}, "percent_that_must_reflect_for_want_of_a_channel_at_the_same_wavevector_of_this_cell": {"lower TiN": 0.0, "upper Rh": 49.0}, "change_in_the_resistance_on_every_other_k_point_percent": 0.8}, "LAK": {"specific_resistance_fOhm_m2": 1.73, "conductance_per_fOhm_m2": 0.4174, "perfect_crystal's_ballistic_conductance_per_fOhm_m2": {"lower TiN": 1.13, "upper Rh": 2.23}, "percent_of_channels_reflected": {"lower TiN": 63.1, "upper Rh": 81.3}, "percent_that_must_reflect_for_want_of_a_channel_at_the_same_wavevector_of_this_cell": {"lower TiN": 0.0, "upper Rh": 49.0}, "change_in_the_resistance_on_every_other_k_point_percent": 1.8}}, "range_across_methods_as_percent_of_their_mean": 10.1, "what_it_adds_to_a_via_of_10_by_10_nm_in_r²SCAN_ohm": 16.8, "specific_resistance_if_the_join_scattered_every_electron_at_random_from_r²SCAN's_leads_fOhm_m2": 0.669}, "adhesion": {"lower TiN | upper Rh": {"work_of_adhesion_J_m2": {"r²SCAN": 2.13, "PBEsol": 2.2, "RPBE": 1.38}, "work_functions_of_the_parted_faces_in_r²SCAN_eV": {"lower half": 2.77, "upper half": 5.15}}}, "with_copper_for_comparison": {"TiN(001) | Cu(111)": {"specific_resistance_fOhm_m2": {"r²SCAN": 1.51, "PBEsol": 1.48, "LAK": 1.51}, "work_of_adhesion_J_m2": {"r²SCAN": 1.32, "PBEsol": 1.43, "RPBE": 0.7}}, "Cu(111) | Rh(111)": {"specific_resistance_fOhm_m2": {"r²SCAN": 0.422, "PBEsol": 0.427, "LAK": 0.418}, "work_of_adhesion_J_m2": {"r²SCAN": 3.27, "PBEsol": 3.48, "RPBE": 2.46}}}, "bonds_and_charges_in_r²SCAN": {"lower TiN | upper Rh": {"spacing_of_the_two_first_layers_A": 2.27, "their_ranges_of_heights_A": [0.3, 0.38], "pairs_of_the_two_materials": {"N-Rh": {"shortest_A": 2.2, "within_2.56_A": {"per_nm2": 7.0, "mean_A": 2.24}}, "Ti-Rh": {"shortest_A": 2.37, "within_3.44_A": {"per_nm2": 38.3, "mean_A": 2.84}}}, "atoms_at_the_interface": {"lower TiN": {"N": {"atoms": 11, "mean_bader_charge_e": -1.65, "mean_hirshfeld_moment_muB": 0.0}, "Ti": {"atoms": 11, "mean_bader_charge_e": 1.83, "mean_hirshfeld_moment_muB": 0.0}}, "upper Rh": {"Rh": {"atoms": 16, "mean_bader_charge_e": -0.16, "mean_hirshfeld_moment_muB": -0.01}}}}, "the leads' deeper relaxed planes": {"lower TiN": {"N": {"atoms": 22, "mean_bader_charge_e": -1.82, "mean_hirshfeld_moment_muB": 0.0}, "Ti": {"atoms": 22, "mean_bader_charge_e": 1.84, "mean_hirshfeld_moment_muB": 0.0}}, "upper Rh": {"Rh": {"atoms": 32, "mean_bader_charge_e": 0.0, "mean_hirshfeld_moment_muB": -0.07}}}, "net_bader_charge_e_per_nm2": {"lower TiN": 2.5, "upper Rh": -2.5}}, "notes": ["r²SCAN found moments of up to 0.4 μB in the stack and 0.4 μB in the upper half, counting the slab's far faces. The other methods' single points lost them, so those moments may be an artefact of r²SCAN."], "structure": {"about": "The relaxed slab. Its first 44 atoms and its next 32 are perfect crystal, which the lower and the upper lead continue.", "cell_A": [[9.5768, 0.0, 0.0], [-2.9103, 10.3691, 0.0], [0.0, 0.0, 33.0]], "atoms_A": [["N", 0.931, 7.541, 8.612], ["N", 4.788, 0.0, 8.612], ["N", 5.736, 2.828, 8.612], ["N", 6.683, 5.656, 8.612], ["N", -1.946, 8.484, 8.612], ["N", 1.912, 0.943, 8.612], ["N", 2.859, 3.771, 8.612], ["N", 3.807, 6.599, 8.612], ["N", 4.754, 9.426, 8.612], ["N", 8.612, 1.885, 8.612], ["N", -0.017, 4.713, 8.612], ["Ti", -0.981, 6.599, 8.612], ["Ti", -0.034, 9.426, 8.612], ["Ti", 3.824, 1.885, 8.612], ["Ti", 4.771, 4.713, 8.612], ["Ti", 5.719, 7.541, 8.612], ["Ti", 0.0, 0.0, 8.612], ["Ti", 0.948, 2.828, 8.612], ["Ti", 1.895, 5.656, 8.612], ["Ti", 2.843, 8.484, 8.612], ["Ti", 6.7, 0.943, 8.612], ["Ti", 7.648, 3.771, 8.612], ["N", -0.981, 6.599, 6.5], ["N", -0.034, 9.426, 6.5], ["N", 3.824, 1.885, 6.5], ["N", 4.771, 4.713, 6.5], ["N", 5.719, 7.541, 6.5], ["N", 0.0, 0.0, 6.5], ["N", 0.948, 2.828, 6.5], ["N", 1.895, 5.656, 6.5], ["N", 2.843, 8.484, 6.5], ["N", 6.7, 0.943, 6.5], ["N", 7.648, 3.771, 6.5], ["Ti", 6.683, 5.656, 6.5], ["Ti", -1.946, 8.484, 6.5], ["Ti", 1.912, 0.943, 6.5], ["Ti", 2.859, 3.771, 6.5], ["Ti", 3.807, 6.599, 6.5], ["Ti", 4.754, 9.426, 6.5], ["Ti", 8.612, 1.885, 6.5], ["Ti", -0.017, 4.713, 6.5], ["Ti", 0.931, 7.541, 6.5], ["Ti", 4.788, 0.0, 6.5], ["Ti", 5.736, 2.828, 6.5], ["Rh", 2.037, 2.754, 23.871], ["Rh", 4.613, 2.106, 23.871], ["Rh", 7.189, 1.458, 23.871], ["Rh", 0.189, 0.81, 23.871], ["Rh", 2.765, 0.162, 23.871], ["Rh", 2.431, 9.883, 23.871], ["Rh", 5.007, 9.235, 23.871], ["Rh", -1.994, 8.587, 23.871], ["Rh", 0.582, 7.939, 23.871], ["Rh", 3.158, 7.291, 23.871], ["Rh", 5.734, 6.643, 23.871], ["Rh", -1.266, 5.995, 23.871], ["Rh", 1.31, 5.347, 23.871], ["Rh", 3.886, 4.699, 23.871], ["Rh", 6.462, 4.051, 23.871], ["Rh", -0.539, 3.403, 23.871], ["Rh", 0.558, 2.315, 26.07], ["Rh", 3.134, 1.667, 26.07], ["Rh", 5.71, 1.019, 26.07], ["Rh", 8.287, 0.371, 26.07], ["Rh", -1.624, 10.092, 26.07], ["Rh", 0.952, 9.444, 26.07], ["Rh", 3.528, 8.796, 26.07], ["Rh", 6.104, 8.148, 26.07], ["Rh", -0.897, 7.5, 26.07], ["Rh", 1.679, 6.852, 26.07], ["Rh", 4.255, 6.204, 26.07], ["Rh", 6.831, 5.556, 26.07], ["Rh", -0.169, 4.908, 26.07], ["Rh", 2.407, 4.259, 26.07], ["Rh", 4.983, 3.611, 26.07], ["Rh", 7.559, 2.963, 26.07], ["N", 0.019, 0.032, 14.976], ["N", 0.954, 2.838, 14.817], ["N", 1.855, 5.642, 14.939], ["N", 2.834, 8.486, 14.873], ["N", 6.733, 0.965, 14.949], ["N", 7.65, 3.767, 14.802], ["N", -0.997, 6.58, 14.959], ["N", -0.028, 9.435, 14.889], ["N", 3.866, 1.897, 14.94], ["N", 4.725, 4.704, 14.942], ["N", 5.709, 7.513, 14.978], ["Ti", 4.704, 9.462, 15.099], ["Ti", 8.661, 1.943, 14.978], ["Ti", -0.062, 4.678, 15.0], ["Ti", 0.967, 7.519, 15.081], ["Ti", 4.733, 0.014, 15.065], ["Ti", 5.798, 2.837, 14.984], ["Ti", 6.689, 5.596, 15.007], ["Ti", -1.934, 8.467, 15.079], ["Ti", 1.905, 0.985, 15.022], ["Ti", 2.815, 3.767, 15.007], ["Ti", 3.839, 6.579, 15.033], ["N", 4.762, 9.427, 12.883], ["N", 8.62, 1.88, 12.841], ["N", -0.021, 4.719, 12.843], ["N", 0.924, 7.538, 12.869], ["N", 4.795, 0.004, 12.869], ["N", 5.738, 2.827, 12.853], ["N", 6.674, 5.658, 12.863], ["N", -1.949, 8.484, 12.885], ["N", 1.921, 0.941, 12.861], ["N", 2.859, 3.772, 12.858], ["N", 3.801, 6.597, 12.874], ["Ti", 2.843, 8.483, 12.857], ["Ti", 6.711, 0.936, 12.838], ["Ti", 7.64, 3.774, 12.791], ["Ti", -0.991, 6.604, 12.838], ["Ti", -0.029, 9.427, 12.854], ["Ti", 3.844, 1.886, 12.838], ["Ti", 4.748, 4.714, 12.832], ["Ti", 5.714, 7.543, 12.858], ["Ti", 0.008, -0.007, 12.85], ["Ti", 0.968, 2.828, 12.801], ["Ti", 1.88, 5.66, 12.834], ["N", 2.843, 8.485, 10.73], ["N", 6.703, 0.939, 10.738], ["N", 7.647, 3.771, 10.709], ["N", -0.983, 6.602, 10.739], ["N", -0.034, 9.425, 10.731], ["N", 3.827, 1.882, 10.736], ["N", 4.769, 4.716, 10.735], ["N", 5.719, 7.543, 10.744], ["N", 0.001, -0.003, 10.743], ["N", 0.949, 2.827, 10.713], ["N", 1.893, 5.66, 10.737], ["Ti", 0.931, 7.547, 10.719], ["Ti", 4.79, -0.004, 10.718], ["Ti", 5.734, 2.826, 10.718], ["Ti", 6.676, 5.662, 10.721], ["Ti", -1.948, 8.485, 10.736], ["Ti", 1.919, 0.937, 10.716], ["Ti", 2.861, 3.772, 10.715], ["Ti", 3.807, 6.604, 10.725], ["Ti", 4.754, 9.422, 10.728], ["Ti", 8.617, 1.879, 10.711], ["Ti", -0.019, 4.719, 10.709], ["Rh", 6.502, 4.03, 17.277], ["Rh", -0.529, 3.367, 17.3], ["Rh", 2.017, 2.706, 17.262], ["Rh", 4.546, 2.069, 17.086], ["Rh", 7.15, 1.446, 17.073], ["Rh", 0.183, 0.763, 17.111], ["Rh", 2.777, 0.12, 17.313], ["Rh", 2.442, 9.86, 17.42], ["Rh", 5.016, 9.233, 17.452], ["Rh", -1.971, 8.601, 17.444], ["Rh", 0.595, 7.969, 17.427], ["Rh", 3.157, 7.352, 17.34], ["Rh", 5.749, 6.742, 17.138], ["Rh", -1.22, 6.017, 17.081], ["Rh", 1.395, 5.348, 17.07], ["Rh", 4.002, 4.723, 17.084], ["Rh", 5.0, 3.63, 19.429], ["Rh", 7.565, 2.978, 19.459], ["Rh", 0.554, 2.326, 19.469], ["Rh", 3.128, 1.69, 19.468], ["Rh", 5.706, 1.058, 19.471], ["Rh", 8.291, 0.413, 19.503], ["Rh", -1.612, 10.127, 19.55], ["Rh", 0.973, 9.468, 19.596], ["Rh", 3.548, 8.809, 19.608], ["Rh", 6.12, 8.154, 19.591], ["Rh", -0.887, 7.502, 19.569], ["Rh", 1.693, 6.859, 19.529], ["Rh", 4.279, 6.231, 19.451], ["Rh", 6.857, 5.605, 19.42], ["Rh", -0.139, 4.95, 19.41], ["Rh", 2.439, 4.293, 19.407], ["Rh", 3.521, 3.199, 21.65], ["Rh", 6.091, 2.556, 21.667], ["Rh", 8.664, 1.912, 21.682], ["Rh", 1.661, 1.269, 21.699], ["Rh", 4.237, 0.629, 21.704], ["Rh", 3.905, 10.346, 21.712], ["Rh", 6.485, 9.691, 21.715], ["Rh", -0.514, 9.032, 21.727], ["Rh", 2.065, 8.373, 21.734], ["Rh", 4.645, 7.718, 21.731], ["Rh", 7.219, 7.064, 21.721], ["Rh", 0.22, 6.417, 21.702], ["Rh", 2.796, 5.771, 21.676], ["Rh", 5.368, 5.134, 21.657], ["Rh", 7.945, 4.49, 21.661], ["Rh", 0.947, 3.844, 21.658]]}, "run_times": ["r²SCAN relaxation of a bulk crystal, in our DFT code, 2 runs (1 to 2 atoms): 6 s each on 8 vCPUs (AMD EPYC).", "r²SCAN relaxation of the bulk crystals on their common plane lattice, in our DFT code (1 atoms): 72 s on 16 vCPUs (AMD EPYC).", "search for the stack's forms with the learned potentials PET-MAD-XS and PET-MAD, 2 runs (190 atoms): 954 to 1,508 s each on 16 vCPUs (AMD EPYC, Intel Xeon).", "r²SCAN relaxation of the stack, in our DFT code, 7 runs (187 to 190 atoms): 30 to 40 s each on one H200.", "r²SCAN single point of a strained bulk crystal, in our DFT code (1 atoms): 72 s on 16 vCPUs (AMD EPYC).", "r²SCAN single point, in our DFT code, 4 runs (80 to 190 atoms): 38 to 201 s each on one H200.", "r²SCAN relaxation of one of the parted halves, in our DFT code, 3 runs (80 to 110 atoms): 14 to 18 s each on one H200.", "PBEsol relaxation of a bulk crystal, in our DFT code (2 atoms): 9 s on 16 vCPUs (AMD EPYC).", "PBEsol relaxation of a bulk crystal, in our DFT code (1 atoms): 5 s on 8 vCPUs (AMD EPYC).", "PBEsol single point, in our DFT code, 3 runs (80 to 190 atoms): 17 to 42 s each on one H200.", "RPBE relaxation of a bulk crystal, in our DFT code (2 atoms): 12 s on 16 vCPUs (AMD EPYC).", "RPBE relaxation of a bulk crystal, in our DFT code (1 atoms): 5 s on 8 vCPUs (AMD EPYC).", "RPBE single point, in our DFT code, 3 runs (80 to 190 atoms): 20 to 53 s each on one H200.", "r²SCAN transmission in our DFT code (380 atoms): 197 s on one H200.", "PBEsol transmission in our DFT code (380 atoms): 203 s on one H200.", "LAK transmission in our DFT code (380 atoms): 231 s on one H200."]}